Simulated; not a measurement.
{"formula": "Ag3AuO2", "space_group": "R-3m", "property": "Bader charges", "method": {"name": "r²SCAN, with Bader's analysis of the density", "program": "our DFT code", "known_error": "In our tests on over 100 crystals, our DFT code's and VASP's mean charges of an element differed by 0.01 e in the median, and by about 0.3 e at most, in perchlorates, where our DFT code's match a calculation with all the electrons."}, "notes": ["A Bader charge is not an oxidation state: in a salt it's usually smaller, and in an alloy it also counts how the atoms share the space.", "Our own script averages the atoms' charges, and gives any maximum of the density on a bond between two like atoms of a non-metal or metalloid to those atoms.", "The values leave out spin–orbit coupling.", "The remaining notes are on the crystal's structure and ground state.", "r²SCAN puts Cu's and Ag's filled d levels too high, so such a compound's gap is typically 0.8 to 1.5 eV too narrow, and can close."], "values": {"mean_charges_e": {"Ag": 0.54, "Au": 0.34, "O": -0.98}, "mean_basin_volumes_Å3": {"Ag": 20.1, "Au": 24.6, "O": 10.9}}, "structure": {"cell": {"a": 7.059, "c": 7.408}, "sites": [["Ag", "9d", 0.5, 0, 0.5], ["Au", "3b", 0, 0, 0.5], ["O", "6c", 0, 0, 0.2296]], "relaxed_in": "r²SCAN", "starting_structure": "a calculated one, made by putting other elements into a structure from the Materials Project or the Crystallography Open Database and relaxing it with the learned potential PET-OMat"}, "ground_state": {"method": "r²SCAN", "program": "our DFT code", "energy_above_hull_meV_per_atom": 21, "magnetic_order": "none"}, "repeats": [{"of": "Bader's analysis", "report": ["The program critic2 divided VASP's r²SCAN density of our DFT code's structure among the atoms by Bader's method.", "Bader charges, in e, as each element's mean: Ag +0.54, Au +0.33 and O −0.97."]}], "run_times": {"this_property": ["Our DFT code, r²SCAN single point with Bader charges (6 atoms, 500 k-points): 9 s on 4 vCPUs (AMD EPYC)."]}}